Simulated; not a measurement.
{"formula": "Fe2Ni9Au", "space_group": "P4/mmm", "property": "orbital make-up of the electronic states", "method": {"name": "r²SCAN, with Löwdin's projections of the states", "program": "our DFT code", "known_error": "In our tests on 61 crystals, our DFT code and VASP agreed within 0.05 eV on a centre and 1 point on a share nine times in ten, but another choice of orbitals often changes a share by 10 to 60% of itself, and typically moves a centre by 0.1 eV, or by 0.3 for an early metal's d and 0.7 for a metal's p."}, "notes": ["Our DFT code projects the states on free atoms' orbitals, made orthogonal by Löwdin's method, and our own script averages over energy, so counts and shares are approximate.", "A shell's centre is the mean energy of the middle 80% of its filled states, over all its element's atoms, and its marks are the means around their 10% and 90% points. Its count includes its share of the bonds, so a formally empty shell has one too.", "Energies are from the Fermi level, and states are counted down to −12 eV. A shell may have gaps between its marks, so its centre is a mean and needn't be a level. Weight in a distant band can pull a mark far out, and the centre too.", "Densities of states are of both spins, and are converged to about 5%, except beside narrow peaks and in dips. Those at the Fermi level are averaged over about 0.1 eV, so beside a steep edge they take in its tail.", "The rest of the states lies in shells that aren't named, such as most elements' outer s, or in no orbital, as between the atoms. Most metals' empty p shells aren't projected on, so their neighbours' counts and shares take in part of that weight.", "These states are calculated without spin–orbit coupling, which would split Au 5d.", "The remaining notes are on the crystal's structure and ground state.", "r²SCAN puts the magnetic metals Cr, Fe and Co too low in energy beside many of their compounds, so one that has been made can seem unstable, most of all where that element is among its competing phases.", "r²SCAN can give a metal moments that are too large, or that the real one lacks, and can choose the wrong order."], "structure": {"cell": {"a": 3.57, "c": 10.664}, "sites": [["Fe", "2g", 0, 0, 0.3367], ["Ni", "1c", 0.5, 0.5, 0], ["Ni", "2e", 0, 0.5, 0.5], ["Ni", "2h", 0.5, 0.5, 0.339], ["Ni", "4i", 0, 0.5, 0.1797], ["Au", "1a", 0, 0, 0]], "relaxed_in": "r²SCAN", "starting_structure": "a guess, made by putting other elements into a known structure and scaling its cell"}, "values": {"filled_shells": {"Fe 3d": {"electrons_per_atom": 6.6, "centre_eV": -3.66, "lower_mark_eV": -5.4, "upper_mark_eV": -1.3}, "Ni 3d": {"electrons_per_atom": 8.8, "centre_eV": -2.25, "lower_mark_eV": -4.3, "upper_mark_eV": -0.9}, "Au 5d": {"electrons_per_atom": 9.6, "centre_eV": -5.44, "lower_mark_eV": -6.6, "upper_mark_eV": -2.2}}, "states_at_the_fermi_level_per_eV_per_atom": 0.65, "mean_states_per_eV_per_atom_in_ranges_from_the_fermi_level": {"−1.5 to 0 eV": 1.55, "−0.3 to 0 eV": 0.64, "0 to 0.3 eV": 0.8, "0 to 1.5 eV": 0.82}, "shares_at_the_fermi_level_percent": {"Ni 3d": 76, "Fe 3d": 6, "Au 5d": 2, "the rest": 15}, "states_at_the_fermi_level_per_eV_per_atom_of_its_element": {"Fe 3d": 0.25, "Ni 3d": 0.66, "Au 5d": 0.18}}, "ground_state": {"method": "r²SCAN", "program": "our DFT code", "energy_above_hull_meV_per_atom": 35, "magnetic_order": "ferromagnetic"}, "notes_on_the_results": {"notes": ["Within 1.5 eV of the Fermi level the density of states, per eV and atom and averaged over about 0.1 eV, is highest (3.02) at −1.30 eV. Within 1.5 eV of the Fermi level it is lowest (0.48) at the upper end of that range."]}, "run_times": {"this_property": ["Our DFT code, r²SCAN single point with density of states (12 atoms, 400 k-points, 2,268-point k-mesh for the density of states, spin-polarised): 92 s on 16 vCPUs (Intel Xeon)."]}}